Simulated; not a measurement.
{"formula": "RbSrZnCl5", "space_group": "C2/c", "property": "relaxed structure and formation energy", "method": {"name": "r²SCAN+rVV10", "program": "dft"}, "notes": ["A learned potential took the relaxation's first steps, and DFT finished it. No distortion of lower symmetry was looked for, except any that an order of spins or orbitals brings, so the crystal may be unstable against one.", "The hull is built from a list of measured and predicted phases of these elements, in the same method. Most of those were relaxed by a learned potential and then loosely by DFT, which in a few left the potential's cell as it was.", "A label such as Cl1 counts that element's sites, in the structure's order.", "The formation energy is relative to bcc Rb, fcc Sr (ferromagnetic in r²SCAN+rVV10, unlike the real metal; the moments lower that metal by about 8 meV per Sr atom), hcp Zn and Cl₂ molecules.", "Our list of phases has no other structure of this formula, so none was compared.", "The gap of a halide in r²SCAN+rVV10 is typically 25 to 35% too narrow, by our tests."], "values": {"formation_energy_eV_per_atom": -2.185, "energy_above_hull_meV_per_atom": 56, "cohesive_energy_eV_per_atom": 3.56, "band_gap_eV": 5.29, "gap_is_direct": true, "least_direct_gap_eV": 5.29, "density_g_per_cm3": 2.75, "volume_Å3_per_atom": 31.34, "magnetic_order": "none", "dimensions_of_bonding": 3, "is_polar": false, "nearest_neighbours_Å": {"Zn–Cl": 2.27, "Sr–Cl": 2.75, "Rb–Cl": 3.11}, "neighbours": {"Rb": "9 Cl (5 at 3.11 to 3.30 and 4 at 3.92 to 4.04 Å) and 1 Zn at 4.05 Å", "Sr": "6 Cl (2 at 2.75, 2 at 2.92 and 2 at 2.95 Å) [SrCl₆ octahedron, angles 82 to 98°]", "Zn": "4 Cl (2 at 2.27 and 2 at 2.29 Å) [ZnCl₄ tetrahedron, angles 104 to 114°]", "Cl1": "2 Sr at 2.75 Å (126° apart) and 1 Rb at 3.11 Å", "Cl2": "1 Zn at 2.27 Å, 1 Sr at 2.92 Å and 2 Rb at 3.25 and 3.92 Å", "Cl3": "1 Zn at 2.29 Å, 1 Sr at 2.95 Å and 2 Rb at 3.30 and 4.04 Å"}, "lowest_mixture_of_other_formulas": [{"formula": "Rb2ZnCl4", "space_group": "Pnma", "share_of_atoms": 0.438, "formation_energy_eV_per_atom": -1.991, "structure_is_from": "the Materials Project"}, {"formula": "SrZnCl4", "space_group": "I4_1/a", "share_of_atoms": 0.375, "formation_energy_eV_per_atom": -2.187, "structure_is_from": "the Materials Project"}, {"formula": "SrCl2", "space_group": "Pnma", "share_of_atoms": 0.188, "formation_energy_eV_per_atom": -2.932, "structure_is_by_analogy": true}], "energy_above_that_mixture_meV_per_atom": 56}, "structure": {"cell": {"a": 9.032, "b": 12.286, "c": 9.808, "beta": 112.86}, "sites": [["Rb", "4e", 0, 0.3556, 0.25], ["Sr", "4a", 0, 0, 0], ["Zn", "4e", 0, 0.6852, 0.25], ["Cl", "4e", 0, 0.1021, 0.25], ["Cl", "8f", 0.1232, 0.2109, 0.6344], ["Cl", "8f", 0.17, 0.423, 0.9341]], "relaxed_in": "r²SCAN+rVV10", "before_relaxation": {"source": "a calculated one from the Alexandria database", "space_group": "C2/c", "cell": {"a": 9.318, "b": 12.43, "c": 10.279, "beta": 113.35}, "sites": [["Rb", "4e", 0, 0.3488, 0.25], ["Sr", "4a", 0, 0, 0], ["Zn", "4e", 0, 0.6859, 0.25], ["Cl", "4e", 0, 0.0923, 0.25], ["Cl", "8f", 0.1163, 0.2113, 0.6331], ["Cl", "8f", 0.1731, 0.4268, 0.9192]]}}, "notes_on_the_results": {"notes": ["Through its 6 Cl, Sr shares corners with 2 Sr (Sr–Cl–Sr 126°) and 4 Zn. Through its 4 Cl, Zn shares corners with 4 Sr. That count leaves out Rb.", "The SrCl₂ in the mixture lies 9 meV per atom below a measured form, which is in space group Fm-3m (COD 1541509).", "No moments survive from a start with parallel spins.", "The band gap is direct, at Γ."], "on_the_method": {"known_error": "On compounds with a large volume per atom in our tests, it missed measured formation enthalpies by 0.06 eV per atom and volumes by 1.7% on average. Its competing phases and elements may have used any of our builds. Put on one zero, their energies agreed within 0.13 meV per atom in nine of ten, but about one magnetic run in fifty ended in another state."}}, "run_times": {"relaxation_and_ground_state": ["The learned potential PET-MAD, first guess at the structure, which DFT may not use (16 atoms): 11 s on 4 vCPUs (AMD EPYC).", "r²SCAN+rVV10 single point, 2 runs (16 atoms): 12 s (3×3×3 k-mesh, spin-polarised) and 19 s (84 k-points) on 16 vCPUs (Intel Xeon).", "r²SCAN+rVV10 relaxation (16 atoms, 3×3×3 k-mesh, 5 steps): 9 s on 16 vCPUs (Intel Xeon).", "r²SCAN+rVV10 single point with band energies (16 atoms, 3×3×3 k-mesh, bands at 55 k-points): 19 s on 16 vCPUs (Intel Xeon).", "r²SCAN+rVV10 single point with band energies (16 atoms, 3×3×3 k-mesh, bands at 5 k-points): 21 s on 4 vCPUs (Intel Xeon).", "Together these used 18 vCPU-minutes."]}}